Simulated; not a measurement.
{"formula": "BaSrTiSe4", "space_group": "P2_1/m", "property": "surface energy and band edges", "of": {"face": "(0 0 1)", "termination": "Ba, with Se at 0.55 Å beneath it as cut"}, "method": {"name": "r²SCAN+rVV10 on a slab, with HSE06 for the band edges that are marked so", "program": "dft", "known_error": "In our tests on ten faces, ionisation energies were on average 0.4 eV off in HSE06 and 0.8 in r²SCAN, and up to 1.1 and 1.7 too low (MgO), and seven faces' affinities 0.3 and 0.4 eV off on average, and up to 0.9 and 1.2; the surface energy is untested."}, "notes": ["The cut breaks 12.2 Ba–Se (3.26 to 3.39 Å) bonds per nm², for the two new faces together.", "The slab is bare and stoichiometric. A learned potential (PET-OMat) chose its cut and starting positions, from which r²SCAN+rVV10 relaxed it, with its middle held. A reconstruction may have been missed.", "The remaining notes are on the crystal's structure and ground state.", "The gap in r²SCAN+rVV10 is typically 20 to 30% too narrow, by our tests."], "values": {"surface_energy_J_per_m2": 0.52, "ionisation_energy_eV": 3.99, "electron_affinity_eV": 1.95, "ionisation_energy_hse06_eV": 4.23, "electron_affinity_hse06_eV": 1.66, "gap_at_face_eV": 2.04, "tensile_surface_stress_averaged_over_directions_N_per_m": 0.2, "outer_atoms_move_out_from_slab_middle_A": {"Ba": -0.31}}, "structure": {"cell": {"a": 7.053, "b": 6.983, "c": 8.948, "beta": 108.31}, "sites": [["Ba", "2e", 0.2284, 0.25, 0.4305], ["Sr", "2e", 0.277, 0.25, 0.9502], ["Ti", "2e", 0.7198, 0.25, 0.8067], ["Se", "2e", 0.903, 0.25, 0.0767], ["Se", "2e", 0.9172, 0.25, 0.6339], ["Se", "4f", 0.4911, 0.5086, 0.7485]], "relaxed_in": "r²SCAN+rVV10", "starting_structure": "a calculated one from the Alexandria database", "slab": {"atoms": 42, "thickness_A": 25.5, "surface_cell": {"a": 6.98, "b": 7.05, "gamma": 90.0}}}, "ground_state": {"method": "r²SCAN+rVV10", "program": "dft", "energy_above_hull_meV_per_atom": 19, "magnetic_order": "none"}, "run_times": {"this_property": ["The learned potential PET-OMat, first guess at the structure, which DFT may not use (14 atoms): 11 s on 4 vCPUs (AMD EPYC).", "The learned potential PET-OMat, screening and relaxations of candidate slabs, 3 runs (at most 128 atoms): from 52 s (1 face) to 6.7 min (13 faces) on 16 vCPUs, summing to 8.7 min.", "r²SCAN+rVV10 relaxation in a fixed cell, 6 runs (cell with vacuum): from 17 s (28 atoms, 9 k-points, 4 steps) to 70 s (42 atoms, 6 k-points, 5 steps) on 16 vCPUs, summing to 4.2 min.", "r²SCAN+rVV10 single point, 7 runs (cell with vacuum): from 12 s (28 atoms, 4 k-points) to 41 s (42 atoms, 9 k-points) on 16 vCPUs (Intel Xeon), summing to 3.3 min.", "r²SCAN+rVV10 single point, 5 runs: from 22 s (14 atoms, 3×3×3 k-mesh) to 56 s (28 atoms, 4 k-points, cell with vacuum) on 4 vCPUs (Intel Xeon), summing to 3.0 min.", "r²SCAN+rVV10 single point with band energies, 3 runs (42 atoms, 9 k-points, cell with vacuum): from 67 s (bands at 16 k-points) to 2.1 min (bands at 20 k-points) on 16 vCPUs (Intel Xeon), summing to 4.6 min.", "r²SCAN+rVV10 single point with band energies, 2 runs (14 atoms, bands at 1 k-point): 31 s (3×3×3 k-mesh) and 32 s (24 k-points) on 4 vCPUs (Intel Xeon).", "HSE06 single point with band energies (14 atoms, 24 k-points, bands at 3 k-points): 33 s on 16 vCPUs (Intel Xeon).", "HSE06 single point, 3 runs (28 atoms, 4 k-points, cell with vacuum): 58 s to 2.5 min each on 16 vCPUs (Intel Xeon), summing to 4.6 min.", "Together these used 7.2 vCPU-hours.", "These runs were for 3 cuts of its faces together."]}}